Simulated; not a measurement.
{"material": "amorphous Ga₁₇Ge₁₄Se₅₇Te₁₂", "nominal_atomic_percent": {"Ga": 17.0, "Ge": 14.0, "Se": 57.0, "Te": 12.0}, "how_its_cells_were_made": "A learned potential (a NEP) cooled 6 melts of about 100 atoms (starting temperature 1200 K) at 0.7 K/ps, under 0.3 GPa, and another, PET-MAD, annealed them. VASP, in r²SCAN+rVV10 without spin, then relaxed each glass's atoms and volume at 0 K. The melts were cooled under a load, which was chosen to bring six trial glasses near their measured densities. So fast a quench leaves more disorder than a real glass has, and the composition may really crystallise or unmix.", "cell": "Number 2 of 6. One cell's values scatter about the glass's.", "atoms_in_the_cell": {"Ga": 18, "Ge": 14, "Se": 58, "Te": 12}, "structure": {"method": "A learned potential's quench, last relaxed in r²SCAN+rVV10 by our DFT code.", "cubic_cell_side_angstrom": 14.462, "positions_angstrom": {"Ga": [[8.52, 10.39, 7.16], [14.21, 0.97, 0.5], [13.9, 10.53, 1.99], [9.0, 2.43, 4.72], [2.23, 10.36, 10.64], [6.18, 1.44, 6.96], [11.02, 10.26, 9.59], [1.21, 13.34, 3.18], [2.98, 14.41, 5.98], [8.83, 12.31, 3.96], [8.84, 2.99, 7.95], [2.3, 6.27, 1.05], [1.42, 0.95, 9.45], [11.81, 13.56, 2.54], [1.19, 10.05, 5.2], [12.49, 2.6, 8.49], [8.19, 0.71, 1.38], [6.67, 8.71, 13.47]], "Ge": [[12.8, 13.47, 8.83], [9.29, 8.54, 3.97], [0.6, 8.79, 13.41], [6.1, 8.53, 5.65], [4.42, 13.46, 10.91], [12.58, 1.04, 11.72], [7.54, 11.32, 1.04], [1.55, 7.18, 10.23], [6.92, 13.52, 12.79], [2.71, 2.93, 0.65], [10.64, 3.13, 1.68], [9.39, 8.62, 12.0], [11.41, 4.55, 5.55], [3.24, 7.17, 4.15]], "Se": [[4.66, 12.89, 13.23], [9.14, 11.62, 9.06], [2.01, 0.86, 14.26], [10.8, 7.08, 2.82], [4.89, 13.97, 7.29], [0.55, 13.23, 9.62], [7.04, 13.27, 2.4], [9.02, 4.6, 6.06], [12.16, 6.61, 4.65], [7.69, 1.16, 13.52], [1.61, 1.8, 7.01], [8.6, 0.94, 6.6], [4.46, 6.89, 6.13], [7.28, 9.46, 11.28], [12.63, 11.23, 8.07], [13.28, 13.96, 13.33], [10.57, 0.69, 1.09], [12.08, 11.8, 1.01], [5.31, 2.94, 5.28], [2.05, 8.82, 7.11], [10.36, 9.57, 5.8], [4.31, 6.1, 2.38], [3.78, 11.67, 9.47], [13.82, 0.43, 2.85], [2.69, 8.43, 0.05], [7.35, 12.04, 5.81], [7.31, 7.35, 3.97], [8.66, 12.04, 13.57], [6.63, 2.74, 8.97], [11.28, 10.01, 11.94], [7.48, 2.48, 2.91], [8.8, 7.78, 14.15], [10.75, 13.43, 4.64], [14.15, 2.46, 10.37], [14.45, 6.99, 11.96], [0.64, 9.14, 9.0], [3.43, 1.15, 10.7], [9.4, 10.47, 2.41], [12.74, 0.65, 7.12], [10.48, 3.32, 9.59], [13.5, 9.9, 4.26], [0.77, 10.91, 12.39], [5.67, 9.97, 0.8], [2.94, 9.46, 3.57], [11.38, 2.58, 4.15], [1.07, 6.39, 4.71], [13.5, 8.53, 0.63], [3.66, 8.22, 10.73], [9.92, 6.67, 10.66], [6.74, 13.74, 10.45], [5.02, 2.49, 0.18], [1.45, 11.74, 1.48], [11.15, 14.1, 10.43], [1.67, 5.17, 9.12], [0.51, 5.57, 2.56], [7.03, 8.64, 7.77], [13.16, 4.45, 7.09], [1.91, 4.68, 13.78]], "Te": [[3.32, 0.47, 3.39], [5.18, 10.81, 4.75], [10.85, 7.74, 8.6], [11.38, 3.19, 12.67], [1.88, 3.05, 3.12], [6.62, 5.14, 11.69], [4.68, 6.84, 12.94], [6.42, 4.6, 14.39], [3.38, 3.8, 6.67], [13.08, 3.42, 0.4], [1.01, 12.66, 5.73], [4.4, 4.36, 9.26]]}}, "density": {"method": "The volume that VASP's r²SCAN+rVV10 gave after the learned potential's quench.", "known_error": "It was about 4% under the measured density in 32 chalcogenide glasses and films.", "g_per_cm3": 4.6}, "thermal_conductivity": {"method": "Calculated by the harmonic theory of Allen and Feldman, in r²SCAN+rVV10 without spin, by our plane-wave PAW DFT code. That relaxed the cell's atoms again at its volume, to 0.003 eV/Å, and found its force constants by perturbation theory, at 420 eV and Γ. They were interpolated to 4×4×4 wavevectors. The long-ranged forces of the Born charges are left out in this cell, where the filled and empty levels at that k-point, which may be a defect's, lie within 0.5 eV, and the levels there are smeared by 0.05 eV. A mode's diffusivity sums its couplings to the others by the heat flux, and we gave that sum's delta function a Gaussian's standard deviation of 0.39 meV, which is four spacings of the lower half of the modes. The modes have Bose–Einstein statistics, and the structure is frozen at every temperature. Anharmonicity, the long free paths of sound waves, any electrons' heat and a film's interfaces are left out.", "known_error": "It usually reads low, and it failed its check on changes. For about 35 chalcogenide glasses and films at room temperature, it gave a median of about 0.75 of the measured value, and 0.6 to 1.15 for eight in ten. Most bulk selenides read about 0.7, as did Ge₂Sb₂Te₅, the best-measured film, while one laboratory's films and two Te-rich glasses mostly read high. It followed the changes among bulk Ge–Ga–Se glasses, but among like tellurides it did worse than assuming none. Other temperatures are unchecked, and many such glasses soften or crystallise below 600 K.", "at_300_k_w_per_m_k": 0.151, "along_x_y_and_z_at_300_k_w_per_m_k": [0.15, 0.146, 0.157], "by_temperature_w_per_m_k": {"100 K": 0.136, "150 K": 0.144, "200 K": 0.148, "250 K": 0.15, "300 K": 0.151, "400 K": 0.152, "500 K": 0.153, "600 K": 0.153}}, "run_times": ["r²SCAN+rVV10 relaxation, perturbation theory and Allen–Feldman sums in our DFT code (102 atoms): 3,744 s on 16 vCPUs (AMD EPYC)."]}